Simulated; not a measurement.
{"material": "amorphous SiO₂/largely crystalline HfO₂ with an oxide layer of 75% Y and 25% La", "family": "dipole layers between amorphous silica and largely crystalline hafnia", "design": {"dopant": "Y", "codopant": "La", "share": 25}, "added_cations_1e14_per_cm2": {"La": 1.81, "Y": 5.44}, "method": "Learned potentials made this structure. NEP89 quenched the two films, and PET-MAD relaxed them, and then, with every mass set to 25 u, melted the middle of the stack at 5000 K, held it at 3200 K for 4.5 ps, cooled it to 1400 K in 9 ps and then to 100 K, and relaxed it. r²SCAN at 500 eV (PAW, Γ point, dipole correction) then relaxed it for up to 12 steps, towards 0.12 eV/Å. Atoms tagged 0 stayed where the potentials put them, and those tagged 2 moved as one body. The undoped stacks' and crystalline oxides' values were calculated beforehand in the DFT code, with the same PAW files. A threshold shift is the vacuum step of a blank, which is the same stack with a layer of HfO₂, less this stack's.", "check_against_measurements": "This method missed its check: for six elements, differences between mean shifts were 0.32 V off, where 0.25 was allowed and predicting no change gives 0.44. That supports a large change's direction, and not its size. The other quantities are unchecked. Measured with Y alone, in other stacks: −0.14 V for 0.1 nm of its oxide, and −0.22 V for 0.7 nm (Zheng et al., IEEE Transactions on Electron Devices, 2022).", "limits": "There is no silicon channel, gate metal or fixed charge, and the layer was put at the interface by hand. The potentials have no explicit long-range electrostatics. PET-MAD's energies favour large dipoles more than r²SCAN's do, so it probably exaggerates differences between layers. The slab's free faces can set its gap. The melt's height is fixed by an assumed volume for each oxide, which the added thickness mostly repeats.", "note": "This is one small glass. Its step scatters from glass to glass by 0.6 to 1.2 V, depending on the layer, so only the mean of many is a prediction. A state's shares are as the DFT code divides it among the atoms, and another division would give other shares.", "zero_of_the_shifts": "The blank only adds HfO₂ to HfO₂, which should shift nothing, yet its vacuum step lies 0.26 ± 0.05 V from that of the stack with no layer, for an unknown cause. So the zero of these shifts is unsure by about that much, and those from the blank were mostly more negative than the measured ones.", "threshold_shift_of_all_cells_V": {"mean": -0.357, "standard_error": 0.072, "cells": 128, "mean_from_the_stack_with_no_layer": -0.092}, "r2SCAN": {"vacuum_step_hafnia_less_silica_eV": -1.313, "slab_gap_eV": 4.049, "highest_filled_state_shares": {"Si": 0.01, "O": 0.94, "Hf": 0.02, "La": 0.02, "Y": 0.01}, "lowest_empty_state_shares": {"Si": 0.0, "O": 0.39, "Hf": 0.61, "La": 0.0, "Y": 0.0}, "threshold_shift_V": -0.292, "largest_force_left_eV_per_angstrom": 0.084, "dopants": {"La": {"effective_coordination_number": 4.99, "oxygen_bond_angstrom": 2.4, "share_of_its_oxygens_on_Si": 0.55, "share_of_its_oxygens_on_Hf": 0.36}, "Y": {"effective_coordination_number": 5.36, "oxygen_bond_angstrom": 2.222, "share_of_its_oxygens_on_Si": 0.44, "share_of_its_oxygens_on_Hf": 0.52}}, "Si_O_Si_bridges": 41, "oxygens_on_one_Si": 13, "O_O_bonds": 0}, "structure_from_the_learned_potentials": {"cell_angstrom": [10.5, 10.5, 30.0], "elements": "Si Si O O Si O O Si O Si Si Si O O O O Si Si O O O O Si O O O O O Si O Si O O O O O Si O Si O Si O O O O O O O O O Si O Si Si Si Si O Si O O O O O Si Si O O O O O O Si O Hf O Hf O O O O O O O O O Hf O Hf Hf O O O O O O Hf Hf O Hf Hf O O O O O O Hf Hf O Hf Hf Hf O O Hf O Hf O O Hf O Hf O O Hf Hf O Hf O O O O O O Hf O O O O Hf O Hf O O O La O O O O O O O O O Y Y Y Y Y Y O O La", "tags": "01100001000110100010110101011010010101101011100000010111000111101101010122212111112121121221121211112112222111212221222222221211222111221122111111111111111111111111", "positions_angstrom": [[4.136, 7.156, 6.676], [8.202, 0.602, 12.188], [8.221, 2.025, 11.288], [8.192, 3.64, 8.994], [0.783, 10.255, 6.328], [3.46, 0.611, 9.36], [5.888, 6.121, 8.894], [4.773, 6.324, 12.071], [10.328, 5.417, 8.273], [1.398, 2.364, 6.821], [1.23, 7.497, 6.247], [7.963, 6.017, 12.435], [8.696, 9.832, 11.3], [1.045, 3.868, 6.397], [3.392, 2.65, 10.8], [9.166, 0.664, 9.193], [3.33, 0.616, 7.752], [4.938, 7.411, 9.291], [6.331, 5.977, 12.482], [4.761, 0.127, 7.213], [9.719, 0.336, 15.975], [7.018, 9.113, 15.12], [5.347, 4.935, 7.872], [2.96, 0.401, 12.115], [4.253, 4.158, 8.782], [9.804, 2.104, 18.67], [7.31, 9.97, 7.429], [9.579, 3.508, 15.612], [9.43, 8.389, 11.159], [4.71, 5.647, 6.557], [7.715, 3.375, 10.548], [0.608, 2.029, 8.202], [0.932, 1.259, 5.692], [1.1, 0.995, 10.505], [3.703, 7.352, 8.235], [4.131, 4.972, 11.434], [5.804, 9.42, 7.497], [6.091, 3.464, 10.602], [10.444, 4.565, 11.183], [8.168, 1.87, 7.047], [10.445, 1.694, 9.617], [9.794, 10.191, 6.924], [9.336, 0.687, 13.4], [6.732, 0.494, 12.758], [4.114, 6.943, 13.394], [0.265, 6.257, 5.804], [1.03, 7.616, 7.876], [5.348, 8.243, 6.429], [2.071, 10.156, 7.346], [5.714, 8.797, 9.001], [7.937, 3.423, 7.421], [10.361, 3.19, 10.33], [8.584, 0.428, 7.671], [2.724, 1.157, 10.714], [4.469, 3.782, 10.389], [2.616, 0.601, 13.737], [6.418, 3.913, 7.244], [10.377, 4.962, 6.71], [2.784, 7.264, 5.819], [4.597, 7.4, 10.854], [7.259, 3.816, 17.321], [8.542, 4.68, 11.383], [0.505, 4.508, 12.643], [0.256, 6.779, 9.041], [6.14, 3.806, 16.06], [9.786, 7.958, 9.602], [2.973, 2.084, 7.123], [0.253, 8.262, 12.042], [0.846, 8.879, 5.477], [0.583, 5.891, 10.446], [8.918, 4.305, 6.466], [10.133, 10.247, 14.488], [3.552, 0.337, 24.459], [10.172, 7.335, 22.996], [6.038, 2.086, 22.696], [8.561, 5.394, 20.31], [6.036, 5.584, 22.703], [4.566, 7.371, 20.82], [9.965, 7.529, 17.142], [7.154, 0.168, 17.382], [1.949, 7.386, 20.655], [4.685, 0.24, 20.862], [0.787, 9.083, 22.703], [9.724, 8.707, 14.776], [0.784, 5.586, 22.709], [0.426, 7.409, 18.887], [9.727, 5.247, 18.695], [2.259, 2.086, 24.088], [5.864, 0.131, 19.052], [8.8, 3.834, 24.464], [8.761, 2.09, 22.5], [3.837, 10.383, 14.498], [2.157, 0.284, 20.668], [3.514, 2.092, 22.504], [7.453, 0.621, 20.266], [10.172, 3.835, 22.993], [3.369, 2.056, 20.342], [9.555, 7.374, 20.534], [0.839, 3.792, 18.745], [8.764, 2.166, 20.447], [6.037, 9.084, 22.7], [6.498, 5.148, 15.252], [7.478, 3.618, 20.269], [3.512, 9.083, 22.507], [3.55, 3.835, 24.462], [8.758, 5.584, 22.507], [2.258, 5.584, 24.092], [3.233, 9.012, 20.386], [6.864, 8.743, 19.518], [8.512, 9.29, 20.374], [2.258, 9.084, 24.091], [0.753, 0.332, 19.209], [8.801, 0.338, 24.454], [8.799, 7.335, 24.466], [7.507, 9.083, 24.088], [1.648, 9.07, 18.776], [10.175, 0.335, 22.987], [6.359, 3.834, 24.514], [3.509, 5.584, 22.506], [7.509, 2.086, 24.084], [3.549, 7.334, 24.461], [4.925, 0.336, 22.989], [6.362, 0.337, 24.514], [1.109, 3.833, 24.52], [3.125, 5.742, 20.433], [7.507, 5.584, 24.091], [2.293, 2.11, 14.11], [8.498, 9.022, 16.597], [1.112, 0.336, 24.514], [1.109, 7.337, 24.523], [6.359, 7.336, 24.516], [9.99, 3.813, 20.876], [4.487, 9.139, 18.727], [4.855, 1.9, 18.916], [4.921, 3.835, 22.988], [8.761, 9.081, 22.506], [4.602, 3.81, 20.891], [7.218, 7.437, 17.053], [0.787, 2.087, 22.7], [4.922, 7.333, 22.99], [4.334, 5.732, 18.818], [5.652, 7.363, 18.479], [1.738, 5.88, 18.634], [9.982, 0.367, 20.859], [8.285, 7.302, 11.548], [8.819, 5.585, 16.21], [9.537, 9.522, 18.679], [6.523, 2.382, 15.381], [1.533, 3.854, 16.947], [1.243, 10.184, 14.113], [4.704, 3.942, 16.772], [6.916, 5.994, 19.414], [1.756, 5.824, 15.067], [1.901, 1.908, 18.808], [2.198, 3.891, 20.265], [1.027, 3.735, 14.672], [5.721, 4.007, 18.999], [5.899, 0.4, 14.672], [5.859, 7.221, 15.001], [8.505, 2.019, 16.702], [3.093, 5.485, 16.837], [4.575, 7.175, 16.67], [8.649, 5.998, 13.846], [1.51, 7.568, 13.704]]}, "structure_after_r2SCAN": {"cell_angstrom": [10.5, 10.5, 30.0], "elements": "Si Si O O Si O O Si O Si Si Si O O O O Si Si O O O O Si O O O O O Si O Si O O O O O Si O Si O Si O O O O O O O O O Si O Si Si Si Si O Si O O O O O Si Si O O O O O O Si O Hf O Hf O O O O O O O O O Hf O Hf Hf O O O O O O Hf Hf O Hf Hf O O O O O O Hf Hf O Hf Hf Hf O O Hf O Hf O O Hf O Hf O O Hf Hf O Hf O O O O O O Hf O O O O Hf O Hf O O O La O O O O O O O O O Y Y Y Y Y Y O O La", "tags": "01100001000110100010110101011010010101101011100000010111000111101101010122212111112121121221121211112112222111212221222222221211222111221122111111111111111111111111", "positions_angstrom": [[4.136, 7.156, 6.676], [7.999, 0.497, 12.049], [8.129, 1.97, 11.235], [8.192, 3.64, 8.994], [0.783, 10.255, 6.328], [3.46, 0.611, 9.36], [5.888, 6.121, 8.894], [4.629, 6.267, 12.009], [10.328, 5.417, 8.273], [1.398, 2.364, 6.821], [1.23, 7.497, 6.247], [7.824, 5.994, 12.311], [8.344, 9.748, 11.067], [1.045, 3.868, 6.397], [3.36, 2.592, 10.815], [9.166, 0.664, 9.193], [3.33, 0.616, 7.752], [4.938, 7.411, 9.291], [6.196, 5.932, 12.426], [4.761, 0.127, 7.213], [9.558, 0.095, 15.752], [6.877, 8.851, 14.817], [5.347, 4.935, 7.872], [2.956, 0.224, 12.037], [4.253, 4.158, 8.782], [9.552, 1.842, 18.378], [7.31, 9.97, 7.429], [9.376, 3.272, 15.399], [9.178, 8.365, 10.964], [4.71, 5.647, 6.557], [7.648, 3.327, 10.514], [0.608, 2.029, 8.202], [0.932, 1.259, 5.692], [1.083, 0.972, 10.503], [3.703, 7.352, 8.235], [4.018, 4.927, 11.358], [5.804, 9.42, 7.497], [6.035, 3.431, 10.578], [10.345, 4.57, 11.143], [8.168, 1.87, 7.047], [10.445, 1.681, 9.613], [9.794, 10.191, 6.924], [9.203, 0.476, 13.193], [6.542, 0.432, 12.642], [3.907, 6.78, 13.332], [0.265, 6.257, 5.804], [1.03, 7.616, 7.876], [5.348, 8.243, 6.429], [2.071, 10.156, 7.346], [5.714, 8.797, 9.001], [7.937, 3.423, 7.421], [10.348, 3.171, 10.347], [8.584, 0.428, 7.671], [2.707, 1.092, 10.714], [4.417, 3.724, 10.365], [2.472, 0.379, 13.627], [6.418, 3.913, 7.244], [10.377, 4.962, 6.71], [2.784, 7.264, 5.819], [4.538, 7.389, 10.836], [7.054, 3.547, 17.084], [8.469, 4.637, 11.332], [0.39, 4.609, 12.613], [0.256, 6.779, 9.041], [5.973, 3.576, 15.788], [9.654, 7.899, 9.454], [2.973, 2.084, 7.123], [-0.033, 8.324, 11.882], [0.846, 8.879, 5.477], [0.539, 5.915, 10.46], [8.918, 4.305, 6.466], [10.002, 10.022, 14.262], [3.262, 0.054, 24.15], [9.882, 7.052, 22.686], [5.748, 1.802, 22.386], [8.308, 5.114, 20.027], [5.746, 5.302, 22.393], [4.303, 7.096, 20.498], [9.744, 7.273, 16.89], [6.843, -0.058, 17.021], [1.684, 7.097, 20.362], [4.402, -0.035, 20.548], [0.497, 8.8, 22.394], [9.57, 8.489, 14.546], [0.495, 5.303, 22.4], [0.192, 7.084, 18.632], [9.514, 5.0, 18.43], [1.969, 1.803, 23.778], [5.589, -0.132, 18.723], [8.511, 3.551, 24.155], [8.472, 1.808, 22.191], [3.662, 10.241, 14.485], [1.867, -0.007, 20.375], [3.224, 1.809, 22.194], [7.182, 0.366, 19.916], [9.882, 3.552, 22.683], [3.101, 1.76, 20.039], [9.291, 7.106, 20.251], [0.604, 3.488, 18.456], [8.496, 1.892, 20.144], [5.747, 8.801, 22.391], [6.365, 4.923, 15.009], [7.219, 3.35, 19.99], [3.223, 8.8, 22.198], [3.26, 3.552, 24.153], [8.469, 5.301, 22.198], [1.968, 5.301, 23.783], [2.954, 8.74, 20.074], [6.574, 8.498, 19.252], [8.239, 9.026, 20.066], [1.968, 8.8, 23.781], [0.48, 0.044, 18.898], [8.511, 0.055, 24.145], [8.509, 7.052, 24.156], [7.217, 8.8, 23.779], [1.367, 8.781, 18.49], [9.885, 0.052, 22.678], [6.07, 3.551, 24.204], [3.219, 5.301, 22.196], [7.219, 1.803, 23.775], [3.259, 7.051, 24.151], [4.635, 0.053, 22.68], [6.072, 0.054, 24.204], [0.819, 3.55, 24.21], [2.864, 5.442, 20.133], [7.217, 5.301, 23.781], [2.064, 1.893, 13.888], [8.312, 8.764, 16.316], [0.822, 0.053, 24.204], [0.819, 7.054, 24.214], [6.069, 7.052, 24.207], [9.726, 3.529, 20.574], [4.211, 8.879, 18.425], [4.575, 1.63, 18.608], [4.631, 3.552, 22.679], [8.471, 8.798, 22.196], [4.324, 3.524, 20.587], [7.0, 7.226, 16.812], [0.497, 1.804, 22.391], [4.632, 7.05, 22.68], [4.098, 5.428, 18.55], [5.396, 7.09, 18.245], [1.509, 5.576, 18.36], [9.702, 0.088, 20.552], [8.082, 7.213, 11.325], [8.6, 5.334, 16.047], [9.232, 9.29, 18.366], [6.385, 2.182, 15.086], [1.404, 3.525, 16.708], [1.109, 9.947, 13.933], [4.521, 3.692, 16.46], [6.686, 5.72, 19.116], [1.433, 5.588, 14.986], [1.642, 1.608, 18.524], [1.927, 3.592, 19.987], [0.828, 3.48, 14.533], [5.476, 3.715, 18.711], [5.726, 0.168, 14.568], [5.69, 7.008, 14.821], [8.292, 1.759, 16.419], [2.9, 5.226, 16.577], [4.369, 6.903, 16.46], [8.558, 6.01, 13.698], [1.031, 7.168, 13.48]]}, "run_times": ["melt and quench of 2 cells with the learned potential PET-MAD, 64 runs (164 atoms): 2,254 to 5,238 s each on 4 vCPUs (AMD EPYC, Intel Xeon).", "r²SCAN relaxation, 128 runs (164 atoms): 128 to 759 s each on 16 vCPUs (AMD EPYC, Intel Xeon).", "HSE06 single point, 4 runs (164 atoms): 476 to 512 s each on 16 vCPUs (AMD EPYC)."]}